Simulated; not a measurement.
{"formula": "CoB", "space_group": "Pnma", "property": "relaxed structure and ground state", "method": {"name": "optB86b-vdW", "program": "VASP 6.6.1", "in_general": "The crystal is relaxed with density functional theory in VASP, a plane-wave PAW code, using optB86b-vdW, a nonlocal van der Waals functional, with spin. DFT starts from a learned potential's guess (PET-MAD or PET-OMat) where that lies near the starting structure, and from the starting structure too where the guess goes far. A few collinear magnetic orders are tried wherever a moment survives, and the relaxation keeps the starting symmetry unless such an order lowers it. All this is at 0 K, for perfectly ordered crystals, without zero-point energy, spin–orbit coupling or a Hubbard U. VASP gives the energies, forces and stresses, and our own optimiser moves the atoms and the cell, with the stress corrected for the finite cutoff."}, "structure": {"cell": {"a": 5.141, "b": 3.06, "c": 3.901}, "sites": [["Co", "4c", 0.1766, 0.25, 0.1269], ["B", "4c", 0.0323, 0.25, 0.6253]], "relaxed_in": "optB86b-vdW", "starting_structure": "a measured one from the Crystallography Open Database", "before_relaxation": {"space_group": "Pnma", "cell": {"a": 5.243, "b": 3.037, "c": 3.948}, "sites": [["Co", "4c", 0.18, 0.25, 0.125], ["B", "4c", 0.037, 0.25, 0.64]]}}, "values": {"volume_Å3_per_atom": 7.67, "density_g_per_cm3": 7.55, "formation_energy_eV_per_atom": -0.403, "band_gap_eV": 0.0, "magnetic_order": "none"}, "measured": ["Measured at an unlisted temperature: a = 5.243 Å, b = 3.037 Å and c = 3.948 Å (Wyckoff, Crystal Structures, volume 1, 1963; COD 9008945). The relaxed volume is 2.4% smaller. In the measured cell, the relaxed fractional coordinates put every atom within 0.07 Å of its measured place."], "notes_on_the_results": {"notes": ["Relaxed CoB: space group Pnma, 8 atoms in the primitive cell, 7.67 Å³ per atom, 7.55 g/cm³", "Neighbours: Co has 7 B at 2.08 to 2.14 Å and 8 Co (2 at 2.57, 4 at 2.59 and 2 at 2.74 Å). B has 2 B at 1.85 Å (112° apart) and 7 Co at 2.08 to 2.14 Å.", "Formation energy: −0.403 eV per atom, from ferromagnetic hcp Co (space group P6_3/mmc) and α-rhombohedral B (space group R-3m).", "Magnetism: no moments. No lower state came from starting with parallel or opposed spins.", "Band gap (optB86b-vdW): none, as the valence and conduction bands overlap, by at least 0.16 eV. The density of states at the Fermi level, averaged over about 0.1 eV, is 0.13 per eV per atom."]}, "run_times": {"this_calculation": ["VASP, optB86b-vdW single point, 9 runs (8 atoms): from 31 s (336 k-points, light settings) to 78 s (756 k-points) on 16 vCPUs, summing to 8.1 min.", "VASP, optB86b-vdW single point, 2 runs (16 atoms, 192 k-points, spin-polarised, light settings): 2.2 to 2.6 min each on 32 vCPUs (AMD EPYC).", "The learned potential PET-OMat, finite-difference Hessian to precondition DFT's relaxation (8 atoms): 10 s on 4 vCPUs (Intel Xeon).", "VASP, optB86b-vdW relaxation (8 atoms, 320 k-points, 4 steps): 2.6 min on 16 vCPUs (AMD EPYC).", "VASP, optB86b-vdW single point with band energies (8 atoms, 756 k-points, bands at 1,308 k-points): 4.7 min on 16 vCPUs (Intel Xeon).", "Together these used 6.6 vCPU-hours."]}}